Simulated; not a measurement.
{"formula": "Ca3SiO4Cl2", "space_group": "P2_1/c", "property": "electronic permittivity and Born charges", "method": {"name": "HSE06 perturbation theory, with the ions held, on the structure from r²SCAN", "program": "dft", "known_error": "In our tests of HSE06 on 19 crystals without moments, the electronic permittivity was typically 2% from the measured one, and at worst 35% too low."}, "notes": ["The indices and the reflectance, at normal incidence, hold well below the gap and above the vibrations, and the polarisability is by Clausius and Mossotti's relation. A single permittivity is a mean over directions, and the single index and the reflectance follow from the mean electronic permittivity. The principal indices are listed lowest first, and the birefringence is their spread.", "Tensors have x along a and y in the plane of a and b, and a Born tensor is that of the atom at its site's listed position, with a row for each direction of the field. An element's sites are numbered in the structure's order.", "The structure's stability wasn't tested in HSE06.", "The remaining notes are on the crystal's structure and ground state.", "The gap in r²SCAN is typically 20 to 30% too narrow, by our tests."], "values": {"electronic_permittivity": 2.77, "refractive_index": 1.66, "principal_refractive_indices": [1.647, 1.671, 1.674], "birefringence": 0.027, "reflectance_below_the_gap": 0.062, "electronic_polarisability_Å3_per_formula_unit": 15.2, "electronic_permittivity_tensor": [[2.79, 0, 0], [0, 2.71, 0], [0, 0, 2.8]], "born_charges_e": [{"site": "Ca1", "mean": 2.38, "tensor": [[2.67, 0.05, 0.15], [0.09, 2.14, -0.17], [0.15, -0.17, 2.32]]}, {"site": "Ca2", "mean": 2.34, "tensor": [[2.34, -0.07, 0.02], [-0.1, 2.42, 0.18], [0.02, 0.06, 2.26]]}, {"site": "Ca3", "mean": 2.42, "tensor": [[2.08, 0.03, -0.16], [0.01, 2.46, 0.02], [-0.18, 0.02, 2.74]]}, {"site": "Si", "mean": 2.86, "tensor": [[3.08, 0.09, 0.08], [0.1, 2.73, -0.17], [0.08, -0.07, 2.77]]}, {"site": "O1", "mean": -1.91, "tensor": [[-1.98, -0.04, -0.19], [-0.04, -2.22, -0.23], [-0.16, -0.18, -1.53]]}, {"site": "O2", "mean": -1.94, "tensor": [[-2.01, -0.23, -0.18], [-0.27, -2.22, 0.16], [-0.2, 0.14, -1.59]]}, {"site": "O3", "mean": -1.9, "tensor": [[-2.08, 0.22, 0.34], [0.26, -1.66, -0.05], [0.35, -0.08, -1.96]]}, {"site": "O4", "mean": -1.9, "tensor": [[-1.75, 0.17, -0.21], [0.22, -1.68, 0.22], [-0.22, 0.21, -2.28]]}, {"site": "Cl1", "mean": -1.17, "tensor": [[-1.02, -0.05, 0.14], [-0.03, -1.08, -0.08], [0.14, -0.05, -1.41]]}, {"site": "Cl2", "mean": -1.18, "tensor": [[-1.32, -0.04, 0.03], [-0.04, -0.89, 0.02], [0.01, 0.01, -1.33]]}]}, "structure": {"cell": {"a": 9.806, "b": 6.716, "c": 10.853, "beta": 105.72}, "sites": [["Ca", "4e", 0.0732, 0.2179, 0.388], ["Ca", "4e", 0.3038, 0.7412, 0.4548], ["Ca", "4e", 0.4198, 0.0422, 0.7282], ["Si", "4e", 0.3805, 0.2498, 0.4699], ["O", "4e", 0.2664, 0.0833, 0.8939], ["O", "4e", 0.2793, 0.0695, 0.4957], ["O", "4e", 0.4842, 0.1975, 0.3799], ["O", "4e", 0.4849, 0.1878, 0.1086], ["Cl", "4e", 0.0087, 0.203, 0.6243], ["Cl", "4e", 0.2173, 0.6767, 0.6826]], "relaxed_in": "r²SCAN", "starting_structure": "a measured one from the Crystallography Open Database"}, "ground_state": {"method": "r²SCAN", "program": "dft", "energy_above_hull_meV_per_atom": 0, "magnetic_order": "none"}, "run_times": {"this_property": ["HSE06 single point (40 atoms, 9 k-points): 58 s on 16 vCPUs (Intel Xeon).", "HSE06 DFPT permittivity and Born charges with their ground state (40 atoms, 9 k-points, further k-points of its own for the field's response): 2.7 min on 32 vCPUs (Intel Xeon).", "Together these used 1.7 vCPU-hours."]}}